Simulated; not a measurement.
{"material": "amorphous B₀.₇Si₀.₃O₁.₆₅ on 4H-SiC", "family": "amorphous insulators on GaN and silicon carbide", "design": {"channel": "4H-SiC", "host": "B", "guest": "Si", "share": 0.3, "nitrogen": 0}, "what": "one periodic stack of amorphous B₀.₇Si₀.₃O₁.₆₅ and 4H-SiC(0001), with two interfaces", "formula": "B30C120H24O83Si133", "method": "Quenched from the melt with the learned potential PET-MAD, and partly relaxed in r²SCAN with the channel's inner planes held. The barriers use this stack's line-up, HSE06 edges for the channel, and dielectric-dependent PBE0 edges for the vibrating glass. The channel is two mirrored halves, whose backs are capped with hydrogen and face each other across a gap.", "check_against_measurements": {"summary": "Barriers for holes were compared with 18 photoemission values from three groups, mostly of simple oxides on GaN. A change of insulator within one group's values was 0.63 eV off, against 1.03 eV for predicting no change, but among the metal oxides alone it was hardly better than predicting no change. Barriers for electrons failed the same check (1.6 eV off, no better than no change), and oxynitrides, the interface's own dipole and the other properties are unchecked.", "properties": {"barrier for holes": {"bar": "missed, with an error in a change of 0.63 eV, where 0.5 was allowed and predicting no change gives 1.03", "least_change_taken_as_resolved": "0.65 eV"}}, "failed": {"barrier for electrons": "an error in a change of 1.63 eV, against a bar of 0.50 and 1.60 for predicting no change"}}, "known_limit": "Against 12 measured cases on GaN and SiC, ten of this method's conduction edges were within about 0.8 eV, as often high as low. MgO's was about 3 eV too low, and that of an oxide of Al and Ti 1.5 eV too high. So a change in the barrier for electrons between insulators was no better than predicting none.", "caveats": ["By our own rule, a cell is partly crystallised if its cations' strongest Bragg peak is over half a perfect crystal's. Glassy ones have 0.15 to 0.4 of it, and some lie between.", "The hybrid's gaps of these glasses can miss those of real films by about 2 eV either way. Silica's is 9.9 eV against a measured 8.9 (Afanas'ev and Stesmans, 2000), and MgO's barriers on GaN are 2.3 eV for holes and 0.1 for electrons, against a measured 1.2 and 2.8 (Supardan and colleagues, 2019)."], "quench_ps": 13.8, "partly_crystallised": false, "strongest_bragg_peak_of_the_cations": 0.245, "barriers_ev": {"electrons": 3.975, "holes": 3.095}, "r2scan_gap_at_one_k_point_ev": 1.998, "largest_force_left_ev_angstrom": 0.095, "structure_from_learned_potential": {"lattice_angstrom": [[9.228, 5.328, 0.0], [-9.228, 5.328, 0.0], [0.0, 0.0, 45.491]], "sites_fractional": [["Si", 0.999, 0.4976, 0.6006], ["Si", 0.162, 0.8352, 0.6026], ["Si", 0.0006, 0.9966, 0.6023], ["Si", 0.1673, 0.3344, 0.6001], ["Si", 0.3328, 0.6662, 0.6016], ["Si", 0.3337, 0.1683, 0.6028], ["Si", 0.4943, 0.5008, 0.6029], ["Si", 0.6679, 0.833, 0.6041], ["Si", 0.5016, 0.0025, 0.6038], ["Si", 0.6686, 0.3393, 0.6022], ["Si", 0.8303, 0.6605, 0.6006], ["Si", 0.8378, 0.1754, 0.6027], ["C", 0.1659, 0.6693, 0.5895], ["C", 0.3333, 0.0004, 0.5895], ["C", 0.166, 0.1651, 0.5887], ["C", 0.3329, 0.5012, 0.5867], ["C", 0.5016, 0.8353, 0.5898], ["C", 0.4994, 0.3357, 0.5893], ["C", 0.6641, 0.6657, 0.5892], ["C", 0.8342, 0.0029, 0.5906], ["C", 0.6671, 0.1697, 0.5896], ["C", 0.834, 0.4984, 0.5867], ["C", 0.9958, 0.8301, 0.5876], ["C", 0.0017, 0.3341, 0.5868], ["Si", 0.1665, 0.6673, 0.5473], ["Si", 0.3335, 0.0001, 0.5475], ["Si", 0.1666, 0.1662, 0.547], ["Si", 0.3336, 0.5003, 0.5463], ["Si", 0.5006, 0.8338, 0.5476], ["Si", 0.4997, 0.3339, 0.5473], ["Si", 0.6656, 0.6664, 0.5473], ["Si", 0.8334, 0.0005, 0.5478], ["Si", 0.6666, 0.1672, 0.5475], ["Si", 0.8333, 0.4994, 0.5462], ["Si", 0.9992, 0.8326, 0.5467], ["Si", 0.0001, 0.3332, 0.5462], ["C", 0.1667, 0.5, 0.5333], ["C", 0.3333, 0.8333, 0.5333], ["C", 0.1667, 1.0, 0.5333], ["C", 0.3333, 0.3333, 0.5333], ["C", 0.5, 0.6667, 0.5333], ["C", 0.5, 0.1667, 0.5333], ["C", 0.6667, 0.5, 0.5333], ["C", 0.8333, 0.8333, 0.5333], ["C", 0.6667, 1.0, 0.5333], ["C", 0.8333, 0.3333, 0.5333], ["C", 0.0, 0.6667, 0.5333], ["C", 0.0, 0.1667, 0.5333], ["Si", 0.1667, 0.5, 0.4917], ["Si", 0.3333, 0.8333, 0.4917], ["Si", 0.1667, 1.0, 0.4917], ["Si", 0.3333, 0.3333, 0.4917], ["Si", 0.5, 0.6667, 0.4917], ["Si", 0.5, 0.1667, 0.4917], ["Si", 0.6667, 0.5, 0.4917], ["Si", 0.8333, 0.8333, 0.4917], ["Si", 0.6667, 1.0, 0.4917], ["Si", 0.8333, 0.3333, 0.4917], ["Si", 0.0, 0.6667, 0.4917], ["Si", 0.0, 0.1667, 0.4917], ["C", 0.1667, 0.6667, 0.4778], ["C", 0.3333, 0.0, 0.4778], ["C", 0.1667, 0.1667, 0.4778], ["C", 0.3333, 0.5, 0.4778], ["C", 0.5, 0.8333, 0.4778], ["C", 0.5, 0.3333, 0.4778], ["C", 0.6667, 0.6667, 0.4778], ["C", 0.8333, 0.0, 0.4778], ["C", 0.6667, 0.1667, 0.4778], ["C", 0.8333, 0.5, 0.4778], ["C", 0.0, 0.8333, 0.4778], ["C", 0.0, 0.3333, 0.4778], ["Si", 0.1667, 0.6667, 0.4364], ["Si", 0.3333, 0.0, 0.4364], ["Si", 0.1667, 0.1667, 0.4364], ["Si", 0.3333, 0.5, 0.4364], ["Si", 0.5, 0.8333, 0.4364], ["Si", 0.5, 0.3333, 0.4364], ["Si", 0.6667, 0.6667, 0.4364], ["Si", 0.8333, 0.0, 0.4364], ["Si", 0.6667, 0.1667, 0.4364], ["Si", 0.8333, 0.5, 0.4364], ["Si", 0.0, 0.8333, 0.4364], ["Si", 0.0, 0.3333, 0.4364], ["C", 1.0, 0.5, 0.4226], ["C", 0.1667, 0.8333, 0.4226], ["C", 0.0, 0.0, 0.4226], ["C", 0.1667, 0.3333, 0.4226], ["C", 0.3333, 0.6667, 0.4226], ["C", 0.3333, 0.1667, 0.4226], ["C", 0.5, 0.5, 0.4226], ["C", 0.6667, 0.8333, 0.4226], ["C", 0.5, 1.0, 0.4226], ["C", 0.6667, 0.3333, 0.4226], ["C", 0.8333, 0.6667, 0.4226], ["C", 0.8333, 0.1667, 0.4226], ["Si", 1.0, 0.5, 0.381], ["Si", 0.1667, 0.8333, 0.381], ["Si", 0.0, 0.0, 0.381], ["Si", 0.1667, 0.3333, 0.381], ["Si", 0.3333, 0.6667, 0.381], ["Si", 0.3333, 0.1667, 0.381], ["Si", 0.5, 0.5, 0.381], ["Si", 0.6667, 0.8333, 0.381], ["Si", 0.5, 1.0, 0.381], ["Si", 0.6667, 0.3333, 0.381], ["Si", 0.8333, 0.6667, 0.381], ["Si", 0.8333, 0.1667, 0.381], ["C", 0.1667, 0.6667, 0.3672], ["C", 0.3333, 0.0, 0.3672], ["C", 0.1667, 0.1667, 0.3672], ["C", 0.3333, 0.5, 0.3672], ["C", 0.5, 0.8333, 0.3672], ["C", 0.5, 0.3333, 0.3672], ["C", 0.6667, 0.6667, 0.3672], ["C", 0.8333, 0.0, 0.3672], ["C", 0.6667, 0.1667, 0.3672], ["C", 0.8333, 0.5, 0.3672], ["C", 0.0, 0.8333, 0.3672], ["C", 0.0, 0.3333, 0.3672], ["H", 0.1667, 0.6667, 0.3436], ["H", 0.3333, 0.0, 0.3436], ["H", 0.1667, 0.1667, 0.3436], ["H", 0.3333, 0.5, 0.3436], ["H", 0.5, 0.8333, 0.3436], ["H", 0.5, 0.3333, 0.3436], ["H", 0.6667, 0.6667, 0.3436], ["H", 0.8333, 0.0, 0.3436], ["H", 0.6667, 0.1667, 0.3436], ["H", 0.8333, 0.5, 0.3436], ["H", 0.0, 0.8333, 0.3436], ["H", 0.0, 0.3333, 0.3436], ["Si", 0.0036, 0.4995, 0.0022], ["Si", 0.1716, 0.8385, 0.9991], ["Si", 0.9938, 0.9994, 0.9995], ["Si", 0.1641, 0.3281, 0.9992], ["Si", 0.3342, 0.6651, 0.9978], ["Si", 0.3355, 0.1685, 0.9986], ["Si", 0.5022, 0.5006, 0.0005], ["Si", 0.6705, 0.8383, 0.0], ["Si", 0.5034, 0.0049, 0.9975], ["Si", 0.6667, 0.3333, 0.0009], ["Si", 0.8341, 0.667, 0.0081], ["Si", 0.834, 0.1733, 0.0006], ["C", 0.1696, 0.6697, 0.0128], ["C", 0.3366, 0.0019, 0.0132], ["C", 0.1647, 0.1625, 0.0131], ["C", 0.3326, 0.4982, 0.0128], ["C", 0.5004, 0.834, 0.0118], ["C", 0.502, 0.3349, 0.0139], ["C", 0.6683, 0.6698, 0.0145], ["C", 0.8329, 0.0047, 0.0142], ["C", 0.6662, 0.1678, 0.0144], ["C", 0.8347, 0.5007, 0.0149], ["C", 0.0016, 0.8352, 0.0133], ["C", 0.0026, 0.3335, 0.0152], ["Si", 0.1683, 0.6677, 0.0549], ["Si", 0.3347, 0.0006, 0.0547], ["Si", 0.1662, 0.166, 0.0548], ["Si", 0.3325, 0.4994, 0.0548], ["Si", 0.4998, 0.8339, 0.0544], ["Si", 0.4997, 0.3328, 0.0553], ["Si", 0.6663, 0.6673, 0.0564], ["Si", 0.8334, 0.0018, 0.0555], ["Si", 0.6657, 0.166, 0.0554], ["Si", 0.8332, 0.4994, 0.0567], ["Si", 0.0013, 0.8347, 0.056], ["Si", 0.0009, 0.3329, 0.0559], ["C", 0.1667, 0.5, 0.0691], ["C", 0.3333, 0.8333, 0.0691], ["C", 0.1667, 1.0, 0.0691], ["C", 0.3333, 0.3333, 0.0691], ["C", 0.5, 0.6667, 0.0691], ["C", 0.5, 0.1667, 0.0691], ["C", 0.6667, 0.5, 0.0691], ["C", 0.8333, 0.8333, 0.0691], ["C", 0.6667, 1.0, 0.0691], ["C", 0.8333, 0.3333, 0.0691], ["C", 0.0, 0.6667, 0.0691], ["C", 0.0, 0.1667, 0.0691], ["Si", 0.1667, 0.5, 0.1107], ["Si", 0.3333, 0.8333, 0.1107], ["Si", 0.1667, 1.0, 0.1107], ["Si", 0.3333, 0.3333, 0.1107], ["Si", 0.5, 0.6667, 0.1107], ["Si", 0.5, 0.1667, 0.1107], ["Si", 0.6667, 0.5, 0.1107], ["Si", 0.8333, 0.8333, 0.1107], ["Si", 0.6667, 1.0, 0.1107], ["Si", 0.8333, 0.3333, 0.1107], ["Si", 0.0, 0.6667, 0.1107], ["Si", 0.0, 0.1667, 0.1107], ["C", 0.1667, 0.6667, 0.1246], ["C", 0.3333, 0.0, 0.1246], ["C", 0.1667, 0.1667, 0.1246], ["C", 0.3333, 0.5, 0.1246], ["C", 0.5, 0.8333, 0.1246], ["C", 0.5, 0.3333, 0.1246], ["C", 0.6667, 0.6667, 0.1246], ["C", 0.8333, 0.0, 0.1246], ["C", 0.6667, 0.1667, 0.1246], ["C", 0.8333, 0.5, 0.1246], ["C", 0.0, 0.8333, 0.1246], ["C", 0.0, 0.3333, 0.1246], ["Si", 0.1667, 0.6667, 0.1661], ["Si", 0.3333, 0.0, 0.1661], ["Si", 0.1667, 0.1667, 0.1661], ["Si", 0.3333, 0.5, 0.1661], ["Si", 0.5, 0.8333, 0.1661], ["Si", 0.5, 0.3333, 0.1661], ["Si", 0.6667, 0.6667, 0.1661], ["Si", 0.8333, 0.0, 0.1661], ["Si", 0.6667, 0.1667, 0.1661], ["Si", 0.8333, 0.5, 0.1661], ["Si", 0.0, 0.8333, 0.1661], ["Si", 0.0, 0.3333, 0.1661], ["C", 1.0, 0.5, 0.1798], ["C", 0.1667, 0.8333, 0.1798], ["C", 0.0, 0.0, 0.1798], ["C", 0.1667, 0.3333, 0.1798], ["C", 0.3333, 0.6667, 0.1798], ["C", 0.3333, 0.1667, 0.1798], ["C", 0.5, 0.5, 0.1798], ["C", 0.6667, 0.8333, 0.1798], ["C", 0.5, 1.0, 0.1798], ["C", 0.6667, 0.3333, 0.1798], ["C", 0.8333, 0.6667, 0.1798], ["C", 0.8333, 0.1667, 0.1798], ["Si", 1.0, 0.5, 0.2214], ["Si", 0.1667, 0.8333, 0.2214], ["Si", 0.0, 0.0, 0.2214], ["Si", 0.1667, 0.3333, 0.2214], ["Si", 0.3333, 0.6667, 0.2214], ["Si", 0.3333, 0.1667, 0.2214], ["Si", 0.5, 0.5, 0.2214], ["Si", 0.6667, 0.8333, 0.2214], ["Si", 0.5, 1.0, 0.2214], ["Si", 0.6667, 0.3333, 0.2214], ["Si", 0.8333, 0.6667, 0.2214], ["Si", 0.8333, 0.1667, 0.2214], ["C", 0.1667, 0.6667, 0.2353], ["C", 0.3333, 0.0, 0.2353], ["C", 0.1667, 0.1667, 0.2353], ["C", 0.3333, 0.5, 0.2353], ["C", 0.5, 0.8333, 0.2353], ["C", 0.5, 0.3333, 0.2353], ["C", 0.6667, 0.6667, 0.2353], ["C", 0.8333, 0.0, 0.2353], ["C", 0.6667, 0.1667, 0.2353], ["C", 0.8333, 0.5, 0.2353], ["C", 0.0, 0.8333, 0.2353], ["C", 0.0, 0.3333, 0.2353], ["H", 0.1667, 0.6667, 0.2588], ["H", 0.3333, 0.0, 0.2588], ["H", 0.1667, 0.1667, 0.2588], ["H", 0.3333, 0.5, 0.2588], ["H", 0.5, 0.8333, 0.2588], ["H", 0.5, 0.3333, 0.2588], ["H", 0.6667, 0.6667, 0.2588], ["H", 0.8333, 0.0, 0.2588], ["H", 0.6667, 0.1667, 0.2588], ["H", 0.8333, 0.5, 0.2588], ["H", 0.0, 0.8333, 0.2588], ["H", 0.0, 0.3333, 0.2588], ["B", 0.8272, 0.6527, 0.692], ["O", 0.6134, 0.54, 0.7626], ["O", 0.3175, 0.717, 0.9054], ["O", 0.2648, 0.1828, 0.7336], ["Si", 0.696, 0.8283, 0.675], ["O", 0.4269, 0.9552, 0.82], ["O", 0.5608, 0.3019, 0.7733], ["O", 0.835, 0.1982, 0.9647], ["O", 0.4758, 0.3644, 0.9275], ["O", 0.3619, 0.4707, 0.7649], ["Si", 0.8385, 0.3448, 0.9514], ["B", 0.0798, 0.9152, 0.6526], ["O", 0.712, 0.0868, 0.8217], ["O", 0.4586, 0.5799, 0.9215], ["B", 0.538, 0.0847, 0.9342], ["O", 0.0267, 0.5358, 0.7901], ["B", 0.0509, 0.8526, 0.7079], ["O", 0.1798, 0.3528, 0.636], ["B", 0.2294, 0.6697, 0.7364], ["O", 0.5194, 0.0189, 0.9621], ["O", 0.1456, 0.8484, 0.6383], ["O", 0.3667, 0.6417, 0.7995], ["O", 0.8611, 0.4026, 0.9184], ["B", 0.6622, 0.4491, 0.7717], ["O", 0.8459, 0.1563, 0.7248], ["B", 0.3857, 0.2114, 0.9327], ["O", 0.8193, 0.6316, 0.6361], ["O", 0.9763, 0.3562, 0.68], ["O", 0.7655, 0.2296, 0.8714], ["O", 0.1496, 0.3073, 0.964], ["B", 0.434, 0.7797, 0.7023], ["O", 0.3208, 0.27, 0.6839], ["B", 0.9831, 0.1777, 0.7292], ["O", 0.9512, 0.7081, 0.708], ["Si", 0.9504, 0.5685, 0.9062], ["B", 0.473, 0.6724, 0.8199], ["O", 0.2692, 0.7784, 0.859], ["O", 0.7655, 0.5125, 0.6813], ["O", 0.1811, 0.3937, 0.8006], ["B", 0.7431, 0.5718, 0.8697], ["O", 0.0729, 0.1008, 0.8077], ["O", 0.5128, 0.0105, 0.6395], ["O", 0.1172, 0.5646, 0.7205], ["B", 0.8217, 0.9284, 0.9498], ["O", 0.5318, 0.3375, 0.8235], ["O", 0.2083, 0.7269, 0.761], ["B", 0.1591, 0.0318, 0.9074], ["O", 0.0292, 0.0084, 0.8954], ["O", 0.211, 0.9844, 0.8429], ["O", 0.6801, 0.3685, 0.6381], ["B", 0.3441, 0.2898, 0.7141], ["O", 0.1781, 0.8643, 0.9641], ["B", 0.9419, 0.3473, 0.6513], ["O", 0.5279, 0.5289, 0.9662], ["O", 0.8257, 0.3683, 0.8187], ["B", 0.1209, 0.8186, 0.9364], ["O", 0.9557, 0.9742, 0.9642], ["Si", 0.5643, 0.9577, 0.8358], ["Si", 0.3244, 0.6045, 0.9283], ["B", 0.764, 0.0838, 0.701], ["O", 0.0051, 0.068, 0.7376], ["O", 0.9842, 0.4744, 0.9673], ["O", 0.6952, 0.3425, 0.9654], ["O", 0.1784, 0.4507, 0.9225], ["Si", 0.2195, 0.1143, 0.8235], ["O", 0.1678, 0.9078, 0.9129], ["B", 0.6613, 0.1103, 0.8866], ["O", 0.012, 0.9785, 0.6379], ["O", 0.4658, 0.4995, 0.6392], ["O", 0.6538, 0.1045, 0.9168], ["O", 0.4847, 0.5547, 0.8277], ["B", 0.1183, 0.3175, 0.9347], ["O", 0.3293, 0.6447, 0.6372], ["B", 0.1249, 0.6785, 0.7855], ["O", 0.0169, 0.2044, 0.9191], ["Si", 0.1145, 0.435, 0.7018], ["O", 0.9822, 0.2577, 0.8401], ["O", 0.1459, 0.7754, 0.8071], ["O", 0.3326, 0.1722, 0.6383], ["Si", 0.5804, 0.4888, 0.8394], ["O", 0.7673, 0.7355, 0.6855], ["O", 0.2684, 0.4958, 0.6845], ["B", 0.1311, 0.0632, 0.7349], ["O", 0.3384, 0.149, 0.7976], ["B", 0.4853, 0.4843, 0.9371], ["O", 0.0787, 0.5887, 0.8847], ["O", 0.4292, 0.1271, 0.6815], ["B", 0.7534, 0.502, 0.6517], ["O", 0.4555, 0.4195, 0.723], ["O", 0.5676, 0.9893, 0.871], ["O", 0.7974, 0.9927, 0.686], ["B", 0.2209, 0.6952, 0.8832], ["O", 0.9878, 0.476, 0.6364], ["O", 0.2551, 0.1648, 0.9156], ["Si", 0.1127, 0.2586, 0.8229], ["O", 0.6934, 0.8472, 0.9645], ["O", 0.2427, 0.257, 0.8427], ["B", 0.9606, 0.0634, 0.9113], ["B", 0.3056, 0.5007, 0.7888], ["O", 0.8593, 0.2132, 0.6382], ["O", 0.8481, 0.6159, 0.8898], ["B", 0.8831, 0.4681, 0.7967], ["Si", 0.261, 0.8705, 0.8319], ["O", 0.4565, 0.1345, 0.9235], ["O", 0.1129, 0.9263, 0.733], ["O", 0.3936, 0.8687, 0.6887], ["O", 0.3693, 0.7154, 0.728], ["O", 0.5581, 0.8038, 0.8318], ["Si", 0.3166, 0.4962, 0.6511], ["O", 0.5967, 0.4806, 0.8751], ["O", 0.759, 0.6039, 0.8398], ["O", 0.8231, 0.9635, 0.9216], ["O", 0.8016, 0.5056, 0.7795], ["O", 0.3286, 0.6609, 0.9622], ["B", 0.4765, 0.4783, 0.7505], ["B", 0.4769, 0.2601, 0.7979], ["Si", 0.8223, 0.2387, 0.8377], ["O", 0.5417, 0.7592, 0.6916], ["O", 0.3434, 0.1822, 0.9644], ["O", 0.0896, 0.9307, 0.6821], ["O", 0.6733, 0.8267, 0.6397], ["Si", 0.4989, 0.0271, 0.6747], ["B", 0.362, 0.1898, 0.6678], ["O", 0.1002, 0.3114, 0.7242], ["O", 0.6502, 0.1006, 0.6927], ["O", 0.0151, 0.6778, 0.9341]]}, "structure_after_r2scan": {"lattice_angstrom": [[9.228, 5.328, 0.0], [-9.228, 5.328, 0.0], [0.0, 0.0, 45.491]], "sites_fractional": [["Si", 0.998, 0.4963, 0.6007], ["Si", 0.1619, 0.8341, 0.6024], ["Si", 0.0003, 0.9954, 0.6025], ["Si", 0.1664, 0.3333, 0.6], ["Si", 0.3321, 0.6653, 0.6016], ["Si", 0.3331, 0.1665, 0.6024], ["Si", 0.4934, 0.4991, 0.6026], ["Si", 0.6674, 0.8316, 0.604], ["Si", 0.5013, 0.0012, 0.6037], ["Si", 0.6674, 0.3373, 0.6017], ["Si", 0.8295, 0.6591, 0.6009], ["Si", 0.8373, 0.1737, 0.6027], ["C", 0.1653, 0.6679, 0.5895], ["C", 0.3332, 0.9991, 0.5894], ["C", 0.1654, 0.1643, 0.5887], ["C", 0.3322, 0.5003, 0.5867], ["C", 0.5011, 0.8341, 0.5899], ["C", 0.4985, 0.3343, 0.589], ["C", 0.6638, 0.6646, 0.5892], ["C", 0.8338, 0.0015, 0.5907], ["C", 0.6666, 0.1681, 0.5895], ["C", 0.8336, 0.4977, 0.5867], ["C", 0.9951, 0.8288, 0.5877], ["C", 0.0011, 0.3331, 0.5868], ["Si", 0.1663, 0.667, 0.5473], ["Si", 0.3335, 0.9997, 0.5475], ["Si", 0.1662, 0.1659, 0.5471], ["Si", 0.3335, 0.5002, 0.5463], ["Si", 0.5004, 0.8335, 0.5477], ["Si", 0.4996, 0.3337, 0.5473], ["Si", 0.6656, 0.6661, 0.5474], ["Si", 0.8335, 0.0003, 0.5479], ["Si", 0.6666, 0.167, 0.5475], ["Si", 0.8334, 0.4994, 0.5463], ["Si", 0.9989, 0.8322, 0.5468], ["Si", 0.0, 0.3331, 0.5463], ["C", 0.1667, 0.5, 0.5333], ["C", 0.3333, 0.8333, 0.5333], ["C", 0.1667, 1.0, 0.5333], ["C", 0.3333, 0.3333, 0.5333], ["C", 0.5, 0.6667, 0.5333], ["C", 0.5, 0.1667, 0.5333], ["C", 0.6667, 0.5, 0.5333], ["C", 0.8333, 0.8333, 0.5333], ["C", 0.6667, 1.0, 0.5333], ["C", 0.8333, 0.3333, 0.5333], ["C", 0.0, 0.6667, 0.5333], ["C", 0.0, 0.1667, 0.5333], ["Si", 0.1667, 0.5, 0.4917], ["Si", 0.3333, 0.8333, 0.4917], ["Si", 0.1667, 1.0, 0.4917], ["Si", 0.3333, 0.3333, 0.4917], ["Si", 0.5, 0.6667, 0.4917], ["Si", 0.5, 0.1667, 0.4917], ["Si", 0.6667, 0.5, 0.4917], ["Si", 0.8333, 0.8333, 0.4917], ["Si", 0.6667, 1.0, 0.4917], ["Si", 0.8333, 0.3333, 0.4917], ["Si", 0.0, 0.6667, 0.4917], ["Si", 0.0, 0.1667, 0.4917], ["C", 0.1667, 0.6667, 0.4778], ["C", 0.3333, 0.0, 0.4778], ["C", 0.1667, 0.1667, 0.4778], ["C", 0.3333, 0.5, 0.4778], ["C", 0.5, 0.8333, 0.4778], ["C", 0.5, 0.3333, 0.4778], ["C", 0.6667, 0.6667, 0.4778], ["C", 0.8333, 0.0, 0.4778], ["C", 0.6667, 0.1667, 0.4778], ["C", 0.8333, 0.5, 0.4778], ["C", 0.0, 0.8333, 0.4778], ["C", 0.0, 0.3333, 0.4778], ["Si", 0.1667, 0.6667, 0.4364], ["Si", 0.3333, 0.0, 0.4364], ["Si", 0.1667, 0.1667, 0.4364], ["Si", 0.3333, 0.5, 0.4364], ["Si", 0.5, 0.8333, 0.4364], ["Si", 0.5, 0.3333, 0.4364], ["Si", 0.6667, 0.6667, 0.4364], ["Si", 0.8333, 0.0, 0.4364], ["Si", 0.6667, 0.1667, 0.4364], ["Si", 0.8333, 0.5, 0.4364], ["Si", 0.0, 0.8333, 0.4364], ["Si", 0.0, 0.3333, 0.4364], ["C", 1.0, 0.5, 0.4226], ["C", 0.1667, 0.8333, 0.4226], ["C", 0.0, 0.0, 0.4226], ["C", 0.1667, 0.3333, 0.4226], ["C", 0.3333, 0.6667, 0.4226], ["C", 0.3333, 0.1667, 0.4226], ["C", 0.5, 0.5, 0.4226], ["C", 0.6667, 0.8333, 0.4226], ["C", 0.5, 1.0, 0.4226], ["C", 0.6667, 0.3333, 0.4226], ["C", 0.8333, 0.6667, 0.4226], ["C", 0.8333, 0.1667, 0.4226], ["Si", 1.0, 0.5, 0.381], ["Si", 0.1667, 0.8333, 0.381], ["Si", 0.0, 0.0, 0.381], ["Si", 0.1667, 0.3333, 0.381], ["Si", 0.3333, 0.6667, 0.381], ["Si", 0.3333, 0.1667, 0.381], ["Si", 0.5, 0.5, 0.381], ["Si", 0.6667, 0.8333, 0.381], ["Si", 0.5, 1.0, 0.381], ["Si", 0.6667, 0.3333, 0.381], ["Si", 0.8333, 0.6667, 0.381], ["Si", 0.8333, 0.1667, 0.381], ["C", 0.1667, 0.6667, 0.3672], ["C", 0.3333, 0.0, 0.3672], ["C", 0.1667, 0.1667, 0.3672], ["C", 0.3333, 0.5, 0.3672], ["C", 0.5, 0.8333, 0.3672], ["C", 0.5, 0.3333, 0.3672], ["C", 0.6667, 0.6667, 0.3672], ["C", 0.8333, 0.0, 0.3672], ["C", 0.6667, 0.1667, 0.3672], ["C", 0.8333, 0.5, 0.3672], ["C", 0.0, 0.8333, 0.3672], ["C", 0.0, 0.3333, 0.3672], ["H", 0.1667, 0.6667, 0.3436], ["H", 0.3333, 0.0, 0.3436], ["H", 0.1667, 0.1667, 0.3436], ["H", 0.3333, 0.5, 0.3436], ["H", 0.5, 0.8333, 0.3436], ["H", 0.5, 0.3333, 0.3436], ["H", 0.6667, 0.6667, 0.3436], ["H", 0.8333, 0.0, 0.3436], ["H", 0.6667, 0.1667, 0.3436], ["H", 0.8333, 0.5, 0.3436], ["H", 0.0, 0.8333, 0.3436], ["H", 0.0, 0.3333, 0.3436], ["Si", 0.0035, 0.4994, 0.0024], ["Si", 0.1709, 0.8364, 0.9999], ["Si", 0.9937, 0.9981, 0.9996], ["Si", 0.1638, 0.3273, 0.9993], ["Si", 0.3326, 0.6636, 0.9985], ["Si", 0.3352, 0.1676, 0.9984], ["Si", 0.5015, 0.5001, 0.0003], ["Si", 0.6695, 0.837, 1.0], ["Si", 0.5023, 0.0036, 0.9976], ["Si", 0.6661, 0.3329, 0.0011], ["Si", 0.8337, 0.6661, 0.0077], ["Si", 0.8335, 0.1723, 0.0006], ["C", 0.1689, 0.6685, 0.0134], ["C", 0.3361, 0.0015, 0.0132], ["C", 0.1648, 0.162, 0.013], ["C", 0.3321, 0.4972, 0.0129], ["C", 0.4997, 0.8331, 0.0118], ["C", 0.5011, 0.3344, 0.0138], ["C", 0.6676, 0.6688, 0.0144], ["C", 0.8326, 0.0041, 0.0141], ["C", 0.6655, 0.1667, 0.0144], ["C", 0.8344, 0.5002, 0.0151], ["C", 0.0013, 0.8343, 0.0136], ["C", 0.0024, 0.3329, 0.0151], ["Si", 0.168, 0.6672, 0.0551], ["Si", 0.3347, 0.0005, 0.0546], ["Si", 0.166, 0.1657, 0.0547], ["Si", 0.3324, 0.4988, 0.0547], ["Si", 0.4997, 0.8337, 0.0543], ["Si", 0.4995, 0.3326, 0.0551], ["Si", 0.6663, 0.667, 0.0562], ["Si", 0.8333, 0.0019, 0.0553], ["Si", 0.6655, 0.1657, 0.0553], ["Si", 0.8332, 0.4995, 0.0566], ["Si", 0.001, 0.8342, 0.056], ["Si", 0.0009, 0.3327, 0.0557], ["C", 0.1667, 0.5, 0.0691], ["C", 0.3333, 0.8333, 0.0691], ["C", 0.1667, 1.0, 0.0691], ["C", 0.3333, 0.3333, 0.0691], ["C", 0.5, 0.6667, 0.0691], ["C", 0.5, 0.1667, 0.0691], ["C", 0.6667, 0.5, 0.0691], ["C", 0.8333, 0.8333, 0.0691], ["C", 0.6667, 1.0, 0.0691], ["C", 0.8333, 0.3333, 0.0691], ["C", 0.0, 0.6667, 0.0691], ["C", 0.0, 0.1667, 0.0691], ["Si", 0.1667, 0.5, 0.1107], ["Si", 0.3333, 0.8333, 0.1107], ["Si", 0.1667, 1.0, 0.1107], ["Si", 0.3333, 0.3333, 0.1107], ["Si", 0.5, 0.6667, 0.1107], ["Si", 0.5, 0.1667, 0.1107], ["Si", 0.6667, 0.5, 0.1107], ["Si", 0.8333, 0.8333, 0.1107], ["Si", 0.6667, 1.0, 0.1107], ["Si", 0.8333, 0.3333, 0.1107], ["Si", 0.0, 0.6667, 0.1107], ["Si", 0.0, 0.1667, 0.1107], ["C", 0.1667, 0.6667, 0.1246], ["C", 0.3333, 0.0, 0.1246], ["C", 0.1667, 0.1667, 0.1246], ["C", 0.3333, 0.5, 0.1246], ["C", 0.5, 0.8333, 0.1246], ["C", 0.5, 0.3333, 0.1246], ["C", 0.6667, 0.6667, 0.1246], ["C", 0.8333, 0.0, 0.1246], ["C", 0.6667, 0.1667, 0.1246], ["C", 0.8333, 0.5, 0.1246], ["C", 0.0, 0.8333, 0.1246], ["C", 0.0, 0.3333, 0.1246], ["Si", 0.1667, 0.6667, 0.1661], ["Si", 0.3333, 0.0, 0.1661], ["Si", 0.1667, 0.1667, 0.1661], ["Si", 0.3333, 0.5, 0.1661], ["Si", 0.5, 0.8333, 0.1661], ["Si", 0.5, 0.3333, 0.1661], ["Si", 0.6667, 0.6667, 0.1661], ["Si", 0.8333, 0.0, 0.1661], ["Si", 0.6667, 0.1667, 0.1661], ["Si", 0.8333, 0.5, 0.1661], ["Si", 0.0, 0.8333, 0.1661], ["Si", 0.0, 0.3333, 0.1661], ["C", 1.0, 0.5, 0.1798], ["C", 0.1667, 0.8333, 0.1798], ["C", 0.0, 0.0, 0.1798], ["C", 0.1667, 0.3333, 0.1798], ["C", 0.3333, 0.6667, 0.1798], ["C", 0.3333, 0.1667, 0.1798], ["C", 0.5, 0.5, 0.1798], ["C", 0.6667, 0.8333, 0.1798], ["C", 0.5, 1.0, 0.1798], ["C", 0.6667, 0.3333, 0.1798], ["C", 0.8333, 0.6667, 0.1798], ["C", 0.8333, 0.1667, 0.1798], ["Si", 1.0, 0.5, 0.2214], ["Si", 0.1667, 0.8333, 0.2214], ["Si", 0.0, 0.0, 0.2214], ["Si", 0.1667, 0.3333, 0.2214], ["Si", 0.3333, 0.6667, 0.2214], ["Si", 0.3333, 0.1667, 0.2214], ["Si", 0.5, 0.5, 0.2214], ["Si", 0.6667, 0.8333, 0.2214], ["Si", 0.5, 1.0, 0.2214], ["Si", 0.6667, 0.3333, 0.2214], ["Si", 0.8333, 0.6667, 0.2214], ["Si", 0.8333, 0.1667, 0.2214], ["C", 0.1667, 0.6667, 0.2353], ["C", 0.3333, 0.0, 0.2353], ["C", 0.1667, 0.1667, 0.2353], ["C", 0.3333, 0.5, 0.2353], ["C", 0.5, 0.8333, 0.2353], ["C", 0.5, 0.3333, 0.2353], ["C", 0.6667, 0.6667, 0.2353], ["C", 0.8333, 0.0, 0.2353], ["C", 0.6667, 0.1667, 0.2353], ["C", 0.8333, 0.5, 0.2353], ["C", 0.0, 0.8333, 0.2353], ["C", 0.0, 0.3333, 0.2353], ["H", 0.1667, 0.6667, 0.2588], ["H", 0.3333, 0.0, 0.2588], ["H", 0.1667, 0.1667, 0.2588], ["H", 0.3333, 0.5, 0.2588], ["H", 0.5, 0.8333, 0.2588], ["H", 0.5, 0.3333, 0.2588], ["H", 0.6667, 0.6667, 0.2588], ["H", 0.8333, 0.0, 0.2588], ["H", 0.6667, 0.1667, 0.2588], ["H", 0.8333, 0.5, 0.2588], ["H", 0.0, 0.8333, 0.2588], ["H", 0.0, 0.3333, 0.2588], ["B", 0.8135, 0.6408, 0.6924], ["O", 0.6155, 0.5185, 0.7573], ["O", 0.2895, 0.7081, 0.9084], ["O", 0.2608, 0.166, 0.7338], ["Si", 0.6922, 0.8239, 0.6749], ["O", 0.4206, 0.924, 0.82], ["O", 0.5521, 0.2843, 0.773], ["O", 0.8348, 0.1984, 0.9646], ["O", 0.4697, 0.3637, 0.9268], ["O", 0.3717, 0.4719, 0.7635], ["Si", 0.839, 0.3455, 0.952], ["B", 0.0758, 0.9079, 0.6527], ["O", 0.7053, 0.0505, 0.8216], ["O", 0.4457, 0.5762, 0.922], ["B", 0.5369, 0.078, 0.934], ["O", 0.0158, 0.5085, 0.7919], ["B", 0.0404, 0.8369, 0.7083], ["O", 0.1782, 0.3523, 0.6358], ["B", 0.2299, 0.6551, 0.7382], ["O", 0.517, 0.0154, 0.9622], ["O", 0.145, 0.8452, 0.6382], ["O", 0.3453, 0.5864, 0.806], ["O", 0.8577, 0.3994, 0.9188], ["B", 0.657, 0.4294, 0.7701], ["O", 0.8493, 0.1507, 0.7244], ["B", 0.3868, 0.2096, 0.9325], ["O", 0.8174, 0.6277, 0.6364], ["O", 0.9793, 0.3533, 0.6799], ["O", 0.7588, 0.2002, 0.8705], ["O", 0.1496, 0.3039, 0.964], ["B", 0.4314, 0.7834, 0.7022], ["O", 0.2977, 0.2455, 0.6835], ["B", 0.9847, 0.1671, 0.7287], ["O", 0.9363, 0.6941, 0.7088], ["Si", 0.9238, 0.5688, 0.9093], ["B", 0.4808, 0.6422, 0.818], ["O", 0.2623, 0.7554, 0.8597], ["O", 0.7534, 0.5024, 0.6811], ["O", 0.1669, 0.3456, 0.7936], ["B", 0.7113, 0.5432, 0.8737], ["O", 0.0635, 0.0653, 0.808], ["O", 0.5127, 0.008, 0.6394], ["O", 0.117, 0.5502, 0.7222], ["B", 0.8213, 0.9243, 0.9499], ["O", 0.5256, 0.3062, 0.8242], ["O", 0.2119, 0.698, 0.765], ["B", 0.1586, 0.0225, 0.9076], ["O", 0.0292, 0.9989, 0.8952], ["O", 0.2131, 0.9667, 0.8436], ["O", 0.6773, 0.3642, 0.6375], ["B", 0.3299, 0.2709, 0.7133], ["O", 0.178, 0.8547, 0.9647], ["B", 0.9434, 0.3448, 0.6512], ["O", 0.526, 0.5273, 0.9658], ["O", 0.8063, 0.3274, 0.8163], ["B", 0.11, 0.8125, 0.9381], ["O", 0.9549, 0.9693, 0.9643], ["Si", 0.5566, 0.9237, 0.836], ["Si", 0.3104, 0.5984, 0.9293], ["B", 0.7673, 0.0797, 0.7005], ["O", 0.0019, 0.0551, 0.7377], ["O", 0.985, 0.4763, 0.9674], ["O", 0.696, 0.3437, 0.9658], ["O", 0.1657, 0.4441, 0.923], ["Si", 0.2155, 0.0908, 0.8232], ["O", 0.1653, 0.8983, 0.9142], ["B", 0.6535, 0.0822, 0.886], ["O", 0.0116, 0.9752, 0.6381], ["O", 0.4633, 0.4957, 0.639], ["O", 0.6436, 0.0817, 0.9161], ["O", 0.5432, 0.5571, 0.8156], ["B", 0.1138, 0.3112, 0.935], ["O", 0.3281, 0.6428, 0.6372], ["B", 0.1178, 0.6502, 0.7879], ["O", 0.0199, 0.1959, 0.9191], ["Si", 0.1165, 0.4265, 0.7018], ["O", 0.9763, 0.2341, 0.8374], ["O", 0.135, 0.7495, 0.8087], ["O", 0.331, 0.1661, 0.6377], ["Si", 0.5885, 0.467, 0.8368], ["O", 0.7534, 0.7232, 0.686], ["O", 0.2706, 0.4926, 0.6845], ["B", 0.1266, 0.0471, 0.7353], ["O", 0.3333, 0.124, 0.7971], ["B", 0.4787, 0.483, 0.9371], ["O", 0.052, 0.6092, 0.8862], ["O", 0.441, 0.1374, 0.6806], ["B", 0.7485, 0.4963, 0.6515], ["O", 0.4419, 0.4032, 0.7204], ["O", 0.5614, 0.9583, 0.871], ["O", 0.7998, 0.9875, 0.6857], ["B", 0.1998, 0.691, 0.8852], ["O", 0.9859, 0.4733, 0.6365], ["O", 0.2561, 0.1559, 0.9151], ["Si", 0.1025, 0.2281, 0.8199], ["O", 0.6925, 0.8458, 0.9645], ["O", 0.239, 0.2402, 0.8397], ["B", 0.9617, 0.0552, 0.9113], ["B", 0.296, 0.4669, 0.7878], ["O", 0.8603, 0.211, 0.6381], ["O", 0.7906, 0.587, 0.8983], ["B", 0.8705, 0.4391, 0.7969], ["Si", 0.2556, 0.8472, 0.8324], ["O", 0.4662, 0.1406, 0.9235], ["O", 0.1069, 0.9097, 0.7332], ["O", 0.3927, 0.8751, 0.6893], ["O", 0.3679, 0.7164, 0.7277], ["O", 0.551, 0.7709, 0.8318], ["Si", 0.3157, 0.4946, 0.6508], ["O", 0.5619, 0.4832, 0.8718], ["O", 0.7633, 0.5459, 0.8454], ["O", 0.8241, 0.9573, 0.9215], ["O", 0.7934, 0.4856, 0.7805], ["O", 0.321, 0.6548, 0.9631], ["B", 0.4752, 0.4642, 0.7476], ["B", 0.4717, 0.236, 0.7978], ["Si", 0.8125, 0.2066, 0.8365], ["O", 0.5379, 0.7628, 0.6908], ["O", 0.3439, 0.1796, 0.964], ["O", 0.0782, 0.9131, 0.6823], ["O", 0.6724, 0.823, 0.6395], ["Si", 0.5031, 0.0303, 0.6745], ["B", 0.358, 0.1836, 0.6671], ["O", 0.1043, 0.2983, 0.7228], ["O", 0.6555, 0.0988, 0.6918], ["O", 0.9858, 0.6807, 0.937]]}, "definitions": "The barrier for holes is the channel's valence edge less the insulator's, and that for electrons is the insulator's conduction edge less the channel's. By our own rule, the glass's valence edge passes over one filled level for every 20 anions, which in oxides usually puts it 0.2 to 0.7 eV under the highest, and with nitrogen can put it further. Its conduction edge passes over up to as many empty levels that are spread over fewer than ten atoms.", "run_times": ["r²SCAN and HSE06 on the channel's crystal (8 atoms): 8 s on 16 vCPUs (Intel Xeon).", "melt, quench and vibrations of the glass with PET-MAD, 6 runs (122 atoms): 3,796 to 4,009 s each on 4 vCPUs (AMD EPYC).", "r²SCAN relaxation of the glass in the DFT code, 6 runs (122 atoms): 417 to 1,192 s each on 16 vCPUs (AMD EPYC, Intel Xeon).", "levels of the glass in the DFT code, once with HSE06 and twice with dielectric-dependent PBE0, 6 runs (122 atoms): 204 to 392 s each on 16 vCPUs (AMD EPYC).", "melt and quench of the insulator on the channel with PET-MAD, 10 runs (294 atoms): 834 to 2,207 s each on 16 vCPUs (AMD EPYC, Intel Xeon).", "r²SCAN relaxation of the stack in the DFT code, 10 runs (390 atoms): 211 to 672 s each on 16 vCPUs (AMD EPYC, Intel Xeon)."]}